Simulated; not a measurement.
{"formula": "CaCuAu", "space_group": "C2/m", "property": "relaxed structure and formation energy", "method": {"name": "r²SCAN", "program": "dft", "known_error": "On alloys and other crystals with few anions or none in our tests, it missed measured formation enthalpies by 0.05 eV per atom and volumes by 1.5% on average. Its competing phases and elements may have used any of our builds. Put on one zero, their energies agreed within 0.13 meV per atom in nine of ten, but about one magnetic run in fifty ended in another state."}, "notes": ["A learned potential took the relaxation's first steps, and DFT finished it. No distortion of lower symmetry was looked for, except any that an order of spins or orbitals brings, so the crystal may be unstable against one.", "The values with spin–orbit coupling rest on a further run, with no atom moved. All the others leave it out.", "The hull is built from a list of measured and predicted phases of these elements, in the same method. Most of those were relaxed by a learned potential and then loosely by DFT, which in a few left the potential's cell as it was.", "In our tests the cohesive energies of 22 transition metals missed by 0.4 eV per atom on average, and a compound carries its elements' errors in proportion.", "The states at the Fermi level are averaged over about 0.1 eV.", "The formation energy is relative to fcc Ca, fcc Cu and fcc Au.", "Our list of phases has no other structure of this formula, so none was compared."], "structure": {"cell": {"a": 10.467, "b": 4.427, "c": 7.064, "beta": 132.42}, "sites": [["Ca", "4i", 0.0471, 0, 0.2939], ["Cu", "4i", 0.3513, 0, 0.2963], ["Au", "4i", 0.3226, 0, 0.877]], "relaxed_in": "r²SCAN", "before_relaxation": {"source": "a calculated one from the Alexandria database", "space_group": "C2/m", "cell": {"a": 10.611, "b": 4.429, "c": 7.126, "beta": 131.78}, "sites": [["Ca", "4i", 0.0466, 0, 0.2939], ["Cu", "4i", 0.3523, 0, 0.3007], ["Au", "4i", 0.3238, 0, 0.8765]]}}, "values": {"formation_energy_eV_per_atom": -0.495, "energy_above_hull_meV_per_atom": 73, "cohesive_energy_eV_per_atom": 3.63, "band_gap_eV": 0.0, "states_at_fermi_level_per_eV_per_atom": 0.33, "unenhanced_sommerfeld_coefficient_mJ_per_K2_per_mol_of_atoms": 0.78, "density_g_per_cm3": 8.26, "volume_Å3_per_atom": 20.13, "magnetic_order": "none", "formation_energy_with_spin_orbit_eV_per_atom": -0.501, "band_gap_with_spin_orbit_eV": 0.0, "states_at_fermi_level_with_spin_orbit_per_eV_per_atom": 0.34, "dimensions_of_bonding": 3, "is_polar": false, "nearest_neighbours_Å": {"Cu–Cu": 2.43, "Cu–Au": 2.59, "Ca–Cu": 3.02}, "neighbours": {"Ca": "6 Cu at 3.02 to 3.36 Å, 6 Au at 3.04 to 3.23 Å and 2 Ca at 3.56 and 3.65 Å", "Cu": "1 Cu at 2.43 Å, 3 Au (2 at 2.59 and 1 at 2.77 Å) and 6 Ca at 3.02 to 3.36 Å", "Au": "3 Cu (2 at 2.59 and 1 at 2.77 Å), 1 Au at 2.85 Å and 6 Ca at 3.04 to 3.23 Å"}, "lowest_mixture_of_other_formulas": [{"formula": "CaAu", "space_group": "P2_1/m", "share_of_atoms": 0.667, "formation_energy_eV_per_atom": -0.853, "structure_is_by_analogy": true}, {"formula": "Cu", "share_of_atoms": 0.333}], "energy_above_that_mixture_meV_per_atom": 73}, "notes_on_the_results": {"notes": ["No lower state came from starting with parallel spins."]}, "run_times": {"relaxation_and_ground_state": ["The learned potential PET-MAD, first guess at the structure, which DFT may not use (6 atoms): 13 s on 4 vCPUs (Intel Xeon).", "r²SCAN single point, 5 runs (6 atoms): from 12 s (75 k-points, spin-polarised) to 28 s (768 k-points) on 4 vCPUs (AMD EPYC), summing to 89 s.", "r²SCAN relaxation, 2 runs (6 atoms): 10 s (360 k-points, 5 steps) and 16 s (768 k-points, 4 steps) on 16 vCPUs (AMD EPYC).", "r²SCAN single point with band energies (6 atoms, 360 k-points, bands at 505 k-points): 10 s on 16 vCPUs (AMD EPYC).", "r²SCAN single point with density of states (6 atoms, 196 k-points, 1,568-point k-mesh for the density of states): 9 s on 16 vCPUs (AMD EPYC).", "r²SCAN+SOC single point with density of states (6 atoms, 196 k-points, 1,568-point k-mesh for the density of states): 41 s on 16 vCPUs (AMD EPYC).", "Together these used 30 vCPU-minutes."]}}